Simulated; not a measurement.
{"formula": "BaFeNiAs2", "space_group": "I-4m2", "property": "relaxed structure and formation energy", "method": {"name": "r²SCAN", "program": "dft", "known_error": "On magnetic metals in our tests, it missed measured formation enthalpies by 0.08 eV per atom and volumes by 2% on average. Its competing phases and elements may have used one too. Put on one zero, their energies agreed within 0.13 meV per atom in nine of ten, but about one magnetic run in fifty ended in another state."}, "notes": ["A learned potential took the relaxation's first steps, and DFT finished it. No distortion of lower symmetry was looked for, except any that an order of spins or orbitals brings, so the crystal may be unstable against one.", "The hull is built from a list of measured and predicted phases of these elements, in the same method. Most of those were relaxed by a learned potential and then loosely by DFT, which in a few left the potential's cell as it was.", "In our tests the cohesive energies of 22 transition metals missed by 0.4 eV per atom on average, and a compound carries its elements' errors in proportion.", "The states at the Fermi level are averaged over about 0.1 eV.", "Our list of phases has no other structure of this formula, so none was compared.", "r²SCAN puts the magnetic metals Cr, Fe and Co too low in energy beside many of their compounds, so one that has been made can seem unstable, most of all where that element is among its competing phases. In our tests, the formation energies of CoSb, Co₂P, Zr₂Co, HfCo₂, FeGe, FeSi and Cr₃Si lay about 0.1 to 0.2 eV per atom above measured ones, but those of Pt's alloys with Cr or Fe (CrPt₃, FePt, FePt₃ and Fe₃Pt) lay about as far below.", "r²SCAN can give a metal moments that are too large, or that the real one lacks, and can choose the wrong order."], "values": {"formation_energy_eV_per_atom": -0.717, "energy_above_hull_meV_per_atom": 0, "cohesive_energy_eV_per_atom": 4.14, "band_gap_eV": 0.0, "states_at_fermi_level_per_eV_per_atom": 0.6, "unenhanced_sommerfeld_coefficient_mJ_per_K2_per_mol_of_atoms": 1.42, "density_g_per_cm3": 6.48, "volume_Å3_per_atom": 20.59, "magnetic_order": "antiferromagnetic", "kind_of_order_is_decided_in_this_method": true, "net_moment_μB_per_formula_unit": 0.0, "dimensions_of_bonding": 3, "is_polar": false, "nearest_neighbours_Å": {"Fe–As": 2.37, "Ni–As": 2.37, "Ba–As": 3.44}, "neighbours": {"Ba": "8 As at 3.44 Å [BaAs₈ cube]", "Fe": "4 As at 2.37 Å and 4 Ni at 2.87 Å [FeAs₄ tetrahedron, angles 106 to 117°]", "Ni": "4 As at 2.37 Å and 4 Fe at 2.87 Å [NiAs₄ tetrahedron, angles 106 to 117°]", "As": "2 Fe at 2.37 Å, 2 Ni at 2.37 Å and 4 Ba at 3.44 Å"}, "shortest_distances_of_other_pairs_Å": {"Ba–Fe": 3.73, "Ba–Ni": 3.73}, "lowest_mixture_of_other_formulas": [{"formula": "BaFe2As2", "space_group": "I4/mmm", "share_of_atoms": 0.5, "formation_energy_eV_per_atom": -0.684, "structure_is_from": "the Materials Project"}, {"formula": "BaNi2As2", "space_group": "I4/mmm", "share_of_atoms": 0.5, "formation_energy_eV_per_atom": -0.748, "structure_is_from": "the Materials Project"}], "energy_above_that_mixture_meV_per_atom": -1}, "structure": {"cell": {"a": 4.053, "c": 12.54}, "sites": [["Ba", "2a", 0, 0, 0], ["Fe", "2c", 0, 0.5, 0.25], ["Ni", "2d", 0, 0.5, 0.75], ["As", "4e", 0, 0, 0.3486]], "relaxed_in": "r²SCAN", "before_relaxation": {"source": "a calculated one from the Open Quantum Materials Database", "space_group": "I-4m2", "cell": {"a": 4.075, "c": 12.147}, "sites": [["Ba", "2a", 0, 0, 0], ["Fe", "2c", 0, 0.5, 0.25], ["Ni", "2d", 0, 0.5, 0.75], ["As", "4e", 0, 0, 0.3484]]}}, "notes_on_the_results": {"notes": ["Through its 8 As, Ba shares faces with 4 Ba, edges with 4 Ba, 4 Fe and 4 Ni, and corners with 8 Fe and 8 Ni. Through its 4 As, Fe shares edges with 4 Ba and 4 Ni, and corners with 8 Ba and 4 Fe (Fe–As–Fe 117°). Through its 4 As, Ni shares edges with 4 Ba and 4 Fe, and corners with 8 Ba and 4 Ni (Ni–As–Ni 117°).", "The formation energy is relative to bcc Ba, ferromagnetic bcc Fe, ferromagnetic fcc Ni and black As (not its usual form)."]}, "run_times": {"relaxation_and_ground_state": ["The learned potential PET-OMat, first guess at the structure, which DFT may not use (5 atoms): 9 s on 4 vCPUs (AMD EPYC).", "r²SCAN single point, 9 runs: from 8 s (5 atoms, 400 k-points, light settings) to 40 s (10 atoms, 200 k-points, spin-polarised, light settings) on 4 vCPUs (AMD EPYC), summing to 3.3 min.", "r²SCAN single point, 2 runs (10 atoms, spin-polarised): 20 s (288 k-points, light settings) and 26 s (480 k-points) on 16 vCPUs (AMD EPYC).", "r²SCAN relaxation (5 atoms, 400 k-points, spin-polarised, 5 steps): 31 s on 4 vCPUs (AMD EPYC).", "r²SCAN relaxation (10 atoms, 200 k-points, spin-polarised, 5 steps): 35 s on 16 vCPUs (AMD EPYC).", "r²SCAN single point with band energies (10 atoms, 480 k-points, bands at 208 k-points, spin-polarised): 55 s on 16 vCPUs (AMD EPYC).", "Together these used 52 vCPU-minutes."]}}